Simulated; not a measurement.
{"formula": "NbV6Sn6", "space_group": "P6/mmm", "property": "Mössbauer parameters", "of": {"nucleus": "119Sn"}, "method": {"name": "r²SCAN", "program": "dft", "known_error": "In our tests its isomer shifts missed 27 measured ones by 0.12 mm/s on average, and its splittings were typically a quarter off, and too large for tin(II)."}, "notes": ["The parameters are for atoms at rest. Velocities are for the γ ray of 23.87 keV. The splitting has the sign of eQVzz, for the excited level's tabulated quadrupole moment Q of −132 mb (Stone, IAEA, INDC(NDS)-0833, 2021). A site's number counts its element's sites in the structure's order.", "The hyperfine field rests on the calculated magnetic order, leaves out its orbital and dipolar parts, and isn't given as a value. At Sb in Pd₂MnSb it was 15% too large (Phys. Rev. C 13, OSTI 7362589).", "The isomer shift is against CaSnO₃ or SnO₂, from the density at the nucleus by a straight line that is fitted to the measured shifts of 27 sites. How well it ranks similar crystals hasn't been tested.", "Spin–orbit coupling is left out, which can move the gradients at and beside Sn. In our tests it moved some heavy elements' by next to nothing, and Bi's in Bi₂Se₃ by over half.", "The gradients are those of the magnetic state, whose order, uneven filling of the orbitals or slight distortion can give a site a gradient or an asymmetry that the structure's symmetry forbids.", "The remaining notes are on the crystal's structure and ground state.", "r²SCAN puts grey tin, the reference for Sn, about 0.1 eV per atom too far below white tin, the metal (against the real difference in Mehl et al., arXiv:2010.07168). So a metal's formation energy can be about 0.1 eV too high for each Sn atom, as our fit to measured intermetallics also finds, with a wide scatter. That changes its energy above the hull only where elemental Sn is a competing phase.", "r²SCAN can give a metal moments that are too large, or that the real one lacks, and can choose the wrong order."], "caution": "The crystal's structure or ground state is in some doubt; see the notes after the results.", "values": {"sites": {"Sn1": {"isomer_shift_mm_per_s": 1.64, "quadrupole_splitting_mm_per_s": 1.65, "Vzz_1e21_V_per_m2": -19.8, "asymmetry": 0.05, "Vzz_axis": "along c", "contact_hyperfine_field_T": null}, "Sn2": {"isomer_shift_mm_per_s": 1.87, "quadrupole_splitting_mm_per_s": 1.97, "Vzz_1e21_V_per_m2": -23.7, "asymmetry": 0.01, "Vzz_axis": "along c", "contact_hyperfine_field_T": null}, "Sn3": {"isomer_shift_mm_per_s": 1.78, "quadrupole_splitting_mm_per_s": -1.53, "Vzz_1e21_V_per_m2": 18.4, "asymmetry": 0.05, "Vzz_axis": "along c (towards a neighbouring Nb)", "contact_hyperfine_field_T": null}}, "mean_isomer_shift_mm_per_s": 1.76}, "structure": {"cell": {"a": 5.416, "c": 9.266}, "sites": [["Nb", "1a", 0, 0, 0], ["V", "6i", 0.5, 0, 0.2479], ["Sn", "2c", "1/3", "2/3", 0], ["Sn", "2d", "1/3", "2/3", 0.5], ["Sn", "2e", 0, 0, 0.3077]], "relaxed_in": "r²SCAN", "starting_structure": "a guess, made by putting other elements into another crystal's structure, and relaxing or resizing it with learned potentials"}, "ground_state": {"method": "r²SCAN", "program": "dft", "energy_above_hull_meV_per_atom": 14, "magnetic_order": "ferrimagnetic"}, "notes_on_the_results": {"notes": ["At Sn1 the calculation gives a contact hyperfine field of −6.6 T, counted as positive along the crystal's net spin moment.", "At Sn2 the calculation gives a contact hyperfine field of −8.2 T, counted as positive along the crystal's net spin moment.", "At Sn3 the calculation gives a contact hyperfine field of −7.6 T, counted as positive along the crystal's net spin moment.", "By Löwdin's projections, Sn1's valence shell holds 1.34 s and 3.05 p electrons, of which the p orbital along the axis of Vzz holds 1.15 electrons, and the two across it 0.95 each on average; Sn2's valence shell holds 1.42 s and 2.84 p electrons, of which the p orbital along the axis of Vzz holds 1.14 electrons, and the two across it 0.85 each on average; Sn3's valence shell holds 1.42 s and 3.00 p electrons, of which the p orbital along the axis of Vzz holds 0.87 electrons, and the two across it 1.06 each on average. These counts move charge from anions to cations, so they compare only between sites with like neighbours, and to about 0.03 electron. In our tests such counts followed large changes of a gradient, but not always those of about 10%. In a few test crystals an s electron was worth about +3.6 mm/s of shift, and a p electron −0.4.", "The remaining notes are on the crystal's structure and ground state.", "In its magnetic order, a distortion strains the crystal by up to 0.3%, which is averaged out in the structure that is given."]}, "run_times": {"this_property": ["r²SCAN single point with electric field gradients, 2 runs (13 atoms, spin-polarised): 41 s (384 k-points) and 86 s (864 k-points) on 16 vCPUs (AMD EPYC).", "r²SCAN single point (13 atoms, 600 k-points, spin-polarised): 91 s on 16 vCPUs (AMD EPYC).", "Together these used 58 vCPU-minutes."]}}